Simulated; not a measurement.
{"formula": "TlSrSmBr6", "space_group": "P-31c", "property": "band gap", "method": {"name": "HSE06, without phonons or spin–orbit coupling, but for the values that name the coupling", "program": "our DFT code", "known_error": "In our tests on ten halides of Tl or Pb, HSE06 without spin–orbit coupling missed the measured gap by 0.3 eV on average, either way."}, "notes": ["Real 4f levels can lie within the gap, and absorb light below it.", "In our tests on five halides of Tl or Pb, HSE06's gap with the coupling was 0.4 to 1.0 eV narrower than the measured one.", "The remaining notes are on the crystal's structure and ground state.", "Sm is calculated as trivalent, with its 4f electrons held in the core, so their moment and levels are left out. Its PAW file is pslibrary's, regenerated with an added f projector that was set by agreement with VASP.", "Sm's empty 4f level may really lie below the conduction band, and narrow the gap.", "The ground state's values with spin–orbit coupling are our DFT code's without it, plus the changes that VASP finds in r²SCAN, since our DFT code can't add it with our PAW files that hold 4f electrons in the core."], "caution": "The crystal's structure or ground state is in some doubt; see the notes after the results.", "values": {"band_gap_eV": 4.45, "gap_type": "indirect", "valence_top_at": "Γ", "conduction_bottom_at": "M", "least_direct_gap_eV": 4.66, "least_direct_gap_at": "Γ", "band_gap_with_spin_orbit_eV": 4.3, "least_direct_gap_with_spin_orbit_eV": 4.4}, "structure": {"cell": {"a": 7.667, "c": 13.381}, "sites": [["Tl", "2b", 0, 0, 0], ["Sr", "2c", "1/3", "2/3", 0.25], ["Sm", "2d", "2/3", "1/3", 0.25], ["Br", "12i", 0.0178, 0.375, 0.6269]], "relaxed_in": "r²SCAN+rVV10", "starting_structure": "a calculated one from the Alexandria database"}, "ground_state": {"method": "r²SCAN+rVV10", "program": "our DFT code", "energy_above_hull_meV_per_atom": 65, "band_gap_eV": 3.88, "band_gap_with_spin_orbit_eV": 3.73, "magnetic_order_without_4f_moments": "none"}, "notes_on_the_results": {"notes": ["The gap with spin–orbit coupling is HSE06's, less the 0.15 eV that the coupling takes from the gap in VASP's r²SCAN on this structure. That is only an estimate, and may be too wide, since VASP's band edges weren't searched for. The least direct gap with it is estimated in the same way. The coupling can't be added in our DFT code, since our PAW files with 4f electrons in the core are only scalar-relativistic.", "The remaining notes are on the crystal's structure and ground state.", "The ground state's band edges weren't searched for again with spin–orbit coupling, so its gap with that may be too wide."]}, "run_times": {"this_property": ["Our DFT code, HSE06 single point with band energies (18 atoms, 12 k-points, bands at 2 k-points): 2.1 min on 16 vCPUs (Intel Xeon)."]}}